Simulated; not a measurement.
{"formula": "NaNiCo2F8", "space_group": "Cmmm", "property": "effective masses", "method": {"name": "r²SCAN+U without spin–orbit coupling or phonons, as the bare bands' conductivity masses, averaged over each edge's carriers at 300 K", "program": "The DFT code and BoltzTraP2 26.3.1", "known_error": "Our tests don't cover masses that fail their checks, or that are from a gap under 0.1 eV."}, "notes": ["Carrier masses, by BoltzTraP2 on the DFT code's bands in r²SCAN+U without spin–orbit coupling, whose gap is 0.08 eV. They are averaged over the carriers in all of a band edge's valleys at 300 K, with one relaxation time. Below, k is in the reciprocal axes of the conventional cell. The figures in these notes are only a guide, and aren't given as values.", "Values are capped at 50 mₑ. A heavier mass is only rough, and the interpolation's noise can make it far too light.", "These masses can depend strongly on the U, and with the same U two codes differed by a quarter in one of our tests. Real carriers in such a crystal may hop as small polarons, which are left out.", "The remaining notes are on the crystal's structure and ground state.", "In our tests on five chlorides and bromides, the gap in r²SCAN with a U was up to 1.5 eV too narrow. We have tested no fluoride, whose gap may be several eV too narrow.", "r²SCAN+U can choose the wrong magnetic order, or give one to a crystal that really has none."], "caution": "Some of these results are doubtful; see the notes after them.", "structure": {"cell": {"a": 6.574, "b": 6.752, "c": 6.318}, "sites": [["Na", "2a", 0, 0, 0], ["Ni", "2d", 0, 0, 0.5], ["Co", "4l", 0, 0.5, 0.251], ["F", "4i", 0, 0.3224, 0], ["F", "4j", 0, 0.3045, 0.5], ["F", "8o", 0.2098, 0, 0.2728]], "relaxed_in": "r²SCAN+U (U = 2.4 eV on Ni and 2.3 eV on Co)", "starting_structure": "a calculated one from the Alexandria database"}, "values": {"electron_mass_mₑ": null, "hole_mass_mₑ": null}, "ground_state": {"method": "r²SCAN+U", "program": "dft", "energy_above_hull_meV_per_atom": 28, "magnetic_order": "ferrimagnetic"}, "notes_on_the_results": {"notes": ["Electrons, whose edge lies at a point near k = (0.62, 0, 0.5): 12.3 mₑ along a, 15.7 along c and 32.8 along b, with a harmonic mean of 17.1. Their density-of-states mass, that of one band with both spins which would hold as many carriers as all their valleys do, is 11.9 mₑ. At the edge's own wavevector, the next band of its spin lies 2.31 eV higher. Among the states within 0.1 eV of the edge, that vertical distance falls to about 2.14 eV. The other spin's edge lies about 3.88 eV higher.", "Holes, whose edge lies at the zone-boundary point k = (0, 1, 0): 10.3 mₑ along a, 16.3 along c and 170 along b, with a harmonic mean of 18.3. Their density-of-states mass, that of one band with both spins which would hold as many carriers as all their valleys do, is 13.1 mₑ. At the edge's own wavevector, the next band of its spin lies 1.55 eV lower. Among the states within 0.1 eV of the edge, that vertical distance falls to about 1.23 eV. The other spin's edge lies about 1.20 eV lower.", "With a gap under 0.1 eV the masses are unsure, since a slight error in the levels could close it, or change a light mass greatly."]}, "run_times": {"this_property": ["r²SCAN+U single point with band energies, 5 runs (12 atoms, 640 k-points, spin-polarised): from 17 s (bands at 1 k-point) to 39 s (bands at 320 k-points) on 16 vCPUs (Intel Xeon), summing to 2.5 min.", "BoltzTraP2, band interpolation and Boltzmann transport (12 atoms, 2 bands, 230 irreducible k-points): 4 s on 4 vCPUs (AMD EPYC).", "Together these used 40 vCPU-minutes."]}}